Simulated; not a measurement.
{"formula": "CoNi4", "space_group": "R-3m", "property": "phonon spectrum", "method": {"name": "harmonic phonons by finite displacements in r²SCAN", "program": "The DFT code for the forces and phonopy 4.13 for the interpolation, with our own scripts for the force constants and sums", "known_error": "In our tests on crystals that r²SCAN makes magnetic metals, the highest optical frequency at Γ, without any longitudinal shift, was typically 4% from the measured one and at worst 19% (12 crystals), but it gave a stable ferromagnet (hcp Co) a large imaginary mode in two programs."}, "notes": ["The force constants are from frozen waves at 8 distinct wavevectors, on a superlattice that is at least 9 Å across.", "The electrons are smeared by 0.15 eV, which weakens any anomaly that comes from the Fermi surface.", "On a superlattice under 10 Å across the displacements may be off by 5% or more, since it has few of the long waves on which they rest.", "The sums over the modes are given whether or not the crystal survives to each temperature, and leave out anharmonicity, thermal expansion, the electrons' part and the spins' part.", "The k-points can move a metal's low modes far: in our tests a denser mesh raised one by half in one metal, and made a large imaginary one real in another.", "An instability that the Fermi surface causes between the calculated wavevectors could be missed, as could a weak one to a uniform strain.", "The Debye temperature is that of a Debye spectrum with the same mean frequency, and can lie far from the usual one, which rests on the sound waves.", "The dispersion's lines are in the reciprocal axes of the conventional cell, and run from Γ up to the wave that doubles the primitive cell. A point with * is interpolated, which is least sure for the lowest branches, and can make a real mode imaginary. On a superlattice under 10 Å across, a low mode with * can be off by half or more, as one was in our test of HfVGe.", "Wavevectors q are in the reciprocal axes of the conventional cell.", "The remaining notes are on the crystal's structure and ground state.", "r²SCAN puts the magnetic metals Cr, Fe and Co too low in energy beside many of their compounds, so one that has been made can seem unstable, most of all where that element is among its competing phases.", "r²SCAN can give a metal moments that are too large, or that the real one lacks, and can choose the wrong order."], "structure": {"cell": {"a": 2.456, "c": 30.306}, "sites": [["Co", "3a", 0, 0, 0], ["Ni", "6c", 0, 0, 0.1998], ["Ni", "6c", 0, 0, 0.4]], "relaxed_in": "r²SCAN", "starting_structure": "a calculated one from the Alexandria database"}, "values": {"has_imaginary_modes": false, "highest_frequency_cm-1": 299, "optical_frequencies_at_gamma_cm-1": [89, 89, 93, 93, 133, 133, 143, 143, 195, 199, 289, 292], "frequencies_at_zone_boundary_cm-1": {"q = (0, 0, 3/2)": [48, 48, 50, 50, 107, 108, 118, 118, 121, 121, 146, 146, 254, 263, 299], "q = (1/2, 0, 1/2)": [133, 156, 172, 184, 197, 201, 204, 214, 221, 226, 272, 286, 286, 291, 299], "q = (0, 1/2, 1)": [134, 161, 166, 174, 188, 203, 215, 217, 219, 231, 272, 283, 291, 293, 297]}, "dispersion_cm-1": {"(ζ, 0, 0)": {"ζ = 0": [0, 0, 0, 89, 89, 93, 93, 133, 133, 143, 143, 195, 199, 289, 292], "ζ = 3/8*": [135, 156, 158, 164, 180, 194, 198, 207, 231, 235, 264, 272, 275, 282, 287], "ζ = 3/4": [112, 127, 134, 134, 157, 173, 184, 189, 211, 214, 221, 241, 257, 266, 276], "ζ = 9/8*": [61, 68, 101, 105, 120, 143, 147, 155, 156, 159, 165, 174, 243, 270, 290], "ζ = 3/2": [134, 161, 166, 174, 188, 203, 215, 217, 219, 231, 272, 283, 291, 293, 297]}, "(ζ, ζ, 0)": {"ζ = 0": [0, 0, 0, 89, 89, 93, 93, 133, 133, 143, 143, 195, 199, 289, 292], "ζ = 1/6*": [109, 157, 158, 161, 168, 176, 187, 190, 224, 229, 235, 254, 257, 266, 269], "ζ = 1/4": [157, 183, 189, 197, 202, 210, 213, 214, 233, 239, 253, 263, 268, 276, 277], "ζ = 1/3*": [186, 191, 194, 200, 208, 231, 231, 237, 242, 246, 249, 252, 263, 264, 265], "ζ = 1/2": [134, 161, 166, 174, 188, 203, 215, 217, 219, 231, 272, 283, 291, 293, 297]}, "(0, 0, ζ)": {"ζ = 0": [0, 0, 0, 89, 89, 93, 93, 133, 133, 143, 143, 195, 199, 289, 292], "ζ = 3/8*": [12, 12, 28, 81, 81, 100, 100, 132, 132, 144, 144, 177, 215, 285, 295], "ζ = 3/4*": [25, 25, 55, 71, 71, 107, 107, 129, 129, 145, 145, 155, 232, 278, 297], "ζ = 9/8*": [37, 37, 60, 60, 82, 114, 114, 125, 125, 132, 146, 146, 246, 270, 299], "ζ = 3/2": [48, 48, 50, 50, 107, 108, 118, 118, 121, 121, 146, 146, 254, 263, 299]}}, "density_of_states": {"bin_width_cm-1": 20, "percent_of_modes": [0, 0, 0, 1, 2, 3, 5, 8, 12, 14, 14, 9, 7, 17, 7]}, "mean_frequency_cm-1": 207, "mean_frequency_by_element_cm-1": {"Co": 201, "Ni": 208}, "debye_temperature_of_the_mean_frequency_K": 397, "widest_gap_cm-1": 0, "zero_point_energy_meV_per_atom": 38.5, "vibrational_free_energy_meV_per_atom": {"50 K": 38, "100 K": 37, "200 K": 23, "298 K": 0, "600 K": -113, "1000 K": -323}, "vibrational_entropy_J_per_K_mol_atoms": {"50 K": 1.1, "100 K": 6.5, "200 K": 18.3, "298 K": 27.1, "600 K": 43.7, "1000 K": 56.3}, "isochoric_heat_capacity_J_per_K_mol_atoms": {"50 K": 3.4, "100 K": 12.7, "200 K": 20.7, "298 K": 22.9, "600 K": 24.4, "1000 K": 24.7}, "isochoric_specific_heat_at_298_K_J_per_g_K": 0.389, "mean_on_site_force_constant_N_per_m": {"Co": 150, "Ni": 160}, "rms_displacement_along_one_axis_at_298_K_Å": {"Co": 0.067, "Ni": 0.066}, "rms_displacement_along_one_axis_at_0_K_Å": {"Co": 0.04, "Ni": 0.039}, "rms_displacement_by_axis_at_298_K_Å": {"Co": {"c": 0.065, "perpendicular to c": 0.068}, "Ni": {"c": 0.066, "perpendicular to c": 0.066}}}, "ground_state": {"method": "r²SCAN", "program": "dft", "energy_above_hull_meV_per_atom": 14, "magnetic_order": "ferromagnetic"}, "notes_on_the_results": {"notes": ["The zone's boundary is listed only where a wave doubles the cell. The softest mode there has 100% of its kinetic energy on Ni, and moves the atoms mostly perpendicular to c. Ni moves furthest.", "The spectrum has no gap wider than 6 cm⁻¹.", "The forces are those of its calculated ferromagnetic order at 0 K."]}, "run_times": {"this_property": ["r²SCAN single point (5 atoms, 1,600 k-points, spin-polarised): 23 s on 4 vCPUs (AMD EPYC).", "r²SCAN single point, 41 runs (spin-polarised): from 43 s (5 atoms, 1,600 k-points) to 11 min (20 atoms, 400 k-points) on 16 vCPUs, summing to 2.1 h.", "phonopy, phonon spectrum and thermal properties from given force constants (5 atoms): 2 s on 4 vCPUs (AMD EPYC).", "phonopy, phonon density of states from given force constants (5 atoms): 2 s on 4 vCPUs (AMD EPYC).", "phonopy, phonon dispersion from given force constants (5 atoms): 2 s on 4 vCPUs (AMD EPYC).", "Together these used 34 vCPU-hours."]}}